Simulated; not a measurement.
{"formula": "Ca2Ga2SiO6(OH)2", "space_group": "I-42m", "property": "band gap", "method": {"name": "HSE06, without phonons or spin–orbit coupling, but for the values that name the coupling", "program": "dft"}, "notes": ["Coordinates of k are in the reciprocal axes of the conventional cell."], "values": {"band_gap_eV": 5.54, "gap_type": "direct", "valence_top_at": "Γ", "conduction_bottom_at": "Γ", "least_direct_gap_eV": 5.54, "band_gap_with_spin_orbit_eV": 5.54}, "structure": {"cell": {"a": 8.935, "c": 8.91}, "sites": [["Ca", "8i", 0.1399, 0.1399, 0.3576], ["Ga", "8f", 0.2559, 0, 0], ["H", "8i", 0.1845, 0.1845, 0.6591], ["Si", "4d", 0, 0.5, 0.25], ["O", "8i", 0.1145, 0.1145, 0.6172], ["O", "8i", 0.1497, 0.1497, 0.0896], ["O", "16j", 0.0867, 0.3763, 0.8536]], "relaxed_in": "r²SCAN", "starting_structure": "a calculated one from the Materials Project"}, "ground_state": {"method": "r²SCAN", "program": "dft", "energy_above_hull_meV_per_atom": 0, "band_gap_eV": 4.36, "magnetic_order": "none"}, "notes_on_the_results": {"notes": ["The valence bands are as high at a point near k = (0.33, 0, 0), to within 0.01 eV.", "Spin–orbit coupling doesn't change the gap in r²SCAN on this structure, and so is taken not to change HSE06's.", "The remaining notes are on the crystal's structure and ground state.", "The crystal's relaxation began in space group I-4 with 30 atoms in the primitive cell, and ended within 0.03 Å of the higher symmetry of space group I-42m."], "on_the_method": {"known_error": "In our tests on crystals other than halides to which it gave 4 to 6 eV, HSE06 missed 14 measured band gaps by 0.4 eV on average, nearly always too narrow, and 28 edges of absorption by as much, either way."}}, "run_times": {"this_property": ["HSE06 single point with band energies (30 atoms, 3×3×3 k-mesh, bands at 5 k-points): 65 s on 16 vCPUs (AMD EPYC).", "r²SCAN+SOC single point with band energies (30 atoms, 3×3×3 k-mesh, with a search for the band edges over many further k-points): 71 s on 16 vCPUs (AMD EPYC).", "Together these used 36 vCPU-minutes.", "Of these, the runs added for a study of the band edges with spin–orbit coupling (methods run: r²SCAN+SOC) used 19 vCPU-minutes.", "A calculation may also rest on runs that weren't added for it."]}}